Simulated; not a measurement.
{"formula": "Sr4SiP4", "space_group": "P-43n", "property": "refractive index and optical absorption", "method": {"name": "r²SCAN+rVV10 by independent particles, moved to HSE06's gap, without excitons, local fields, phonons or spin–orbit coupling", "program": "dft", "known_error": "In our tests on 54 crystals with direct gaps over 1.2 eV, it missed the refractive index measured below the gap by 3% on average, while Abbe numbers were about a quarter too high, and absorption near the edge was often only half the measured."}, "notes": ["The onsets share the error of HSE06's gap. In our tests on 150 semiconductors to which it gave 1 to 4 eV, HSE06 missed the measured gap by 0.3 eV on average, and was up to about 1 eV too narrow in ionic ones.", "The remaining notes are on the crystal's structure and ground state.", "The gap in r²SCAN+rVV10 is typically 20 to 30% too narrow, by our tests."], "caution": "Some of these results are doubtful; see the notes after them.", "structure": {"cell": {"a": 12.406}, "sites": [["Sr", "8e", 0.146, 0.146, 0.146], ["Sr", "24i", 0.0945, 0.3543, 0.8669], ["Si", "2a", 0, 0, 0], ["Si", "6c", 0.25, 0.5, 0], ["P", "8e", 0.3942, 0.3942, 0.3942], ["P", "24i", 0.1041, 0.3499, 0.6142]], "relaxed_in": "r²SCAN+rVV10", "starting_structure": "a calculated one from the Materials Project"}, "values": {"refractive_index_at_long_wavelengths": 2.72, "electronic_permittivity": 7.42, "refractive_index_at_589_nm": 3.3, "abbe_number": null, "onset_of_direct_absorption_at_1_per_μm_eV": 2.07, "onset_above_band_gap_eV": 0.07, "onset_of_direct_absorption_at_10_per_μm_eV": 2.42, "direct_absorption_at_589_nm_per_μm": 1.7, "efficiency_of_an_ideal_solar_cell_0.5_μm_thick_by_direct_absorption_percent": 20.4}, "ground_state": {"method": "r²SCAN+rVV10", "program": "dft", "energy_above_hull_meV_per_atom": 0, "magnetic_order": "none"}, "notes_on_the_results": {"notes": ["Every transition is moved up by 0.41 eV, which makes the least direct gap 2.00 eV, as in HSE06. That is also its band gap.", "The transition across r²SCAN+rVV10's least direct gap, at Γ, is weak: its Kane energy 2|p|²/m is 0.10 eV, as a mean over polarisations. That is summed over the 3 transitions within about 0.03 eV of the lowest. The first transition at that point whose mean Kane energy is 1 eV or more lies 0.57 eV higher.", "Up to 9 eV, the mean ε₂, smoothed by 0.1 eV, has a peak of 9.5 at 5.7 eV.", "Light of 589 nm lies above the direct gap, so the index there is the real part of a complex one, which we haven't tested and which can change fast with the wavelength. The index rises by 0.4632 from 656 to 486 nm, for an Abbe number of 5.0, which doesn't count, since the crystal absorbs at or near those wavelengths.", "Sunlight (AM1.5G) offers 14.6 mA/cm² above the band gap of 2.00 eV, of which a film 500 nm thick on a mirror, with no reflection at its front, absorbs 13.1. With only the radiative loss of a perfect absorber with that gap, a film's efficiency would be 20.4%."]}, "run_times": {"this_property": ["HSE06 single point (72 atoms, 4 k-points): 35 s on 32 vCPUs (Intel Xeon).", "r²SCAN+rVV10 single point with independent-particle optics (72 atoms, 3×3×3 k-mesh, 756 bands, k·p interpolation between the k-points): 1.7 min on 16 vCPUs (AMD EPYC).", "r²SCAN+rVV10 single point with independent-particle optics (72 atoms, 3×3×3 k-mesh, 1 k-point for the optics, 286 empty bands): 70 s on 16 vCPUs (AMD EPYC).", "Together these used 65 vCPU-minutes."]}}